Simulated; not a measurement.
{"formula": "Rb2KBiF6", "space_group": "Fm-3m", "property": "relaxed structure and formation energy", "method": {"name": "r²SCAN", "program": "dft", "known_error": "On oxides and halides in our tests, it missed measured formation enthalpies by 0.07 eV per atom and volumes by 1% on average. Its competing phases and elements may have used one too. Put on one zero, their energies agreed within 0.13 meV per atom in nine of ten, but about one magnetic run in fifty ended in another state."}, "notes": ["A learned potential took the relaxation's first steps, and DFT finished it. No distortion of lower symmetry was looked for, except any that an order of spins or orbitals brings, so the crystal may be unstable against one.", "The values with spin–orbit coupling rest on a further run, with no atom moved. All the others leave it out. In our tests on four compounds of Pb, formation energies lay 0.12 eV per atom below measured enthalpies on average without the coupling, and 0.03 below with it.", "The hull is built from a list of measured and predicted phases of these elements, in the same method. Most of those were relaxed by a learned potential and then loosely by DFT, which in a few left the potential's cell as it was.", "Without spin–orbit coupling, which lowers free atoms of Tl, Pb, Bi and Po, the cohesive energy is too high.", "The formation energy is relative to bcc Rb, bcc K, rhombohedral Bi and F₂ molecules.", "A real form can lie above another if it is made at high pressure or temperature. DFT can also misrank two forms, as r²SCAN puts rutile above anatase, and hcp Co above bcc.", "Without spin–orbit coupling, the gap in r²SCAN of a compound of Pb, Bi or Po can be far wider than the real one, as it is in PbTe and Bi₂Te₃.", "With spin–orbit coupling a gap in r²SCAN is usually too narrow, so it needn't be nearer the real one than the gap without."], "structure": {"cell": {"a": 9.486}, "sites": [["Rb", "8c", 0.25, 0.25, 0.25], ["K", "4a", 0, 0, 0], ["Bi", "4b", 0.5, 0.5, 0.5], ["F", "24e", 0.2633, 0, 0]], "relaxed_in": "r²SCAN", "before_relaxation": {"source": "a measured one from the Crystallography Open Database", "space_group": "Fm-3m", "cell": {"a": 9.369}, "sites": [["Rb", "8c", 0.25, 0.25, 0.25], ["K", "4a", 0, 0, 0], ["Bi", "4b", 0.5, 0.5, 0.5], ["F", "24e", 0.265, 0, 0]]}}, "values": {"formation_energy_eV_per_atom": -2.797, "energy_above_hull_meV_per_atom": 50, "cohesive_energy_eV_per_atom": 3.79, "band_gap_eV": 5.28, "gap_is_direct": false, "least_direct_gap_eV": 5.35, "density_g_per_cm3": 4.15, "volume_Å3_per_atom": 21.34, "magnetic_order": "none", "formation_energy_with_spin_orbit_eV_per_atom": -2.739, "band_gap_with_spin_orbit_eV": 4.53, "least_direct_gap_with_spin_orbit_eV": 4.53, "dimensions_of_bonding": 3, "is_polar": false, "nearest_neighbours_Å": {"Bi–F": 2.25, "K–F": 2.5, "Rb–F": 3.36}, "neighbours": {"Rb": "12 F at 3.36 Å [RbF₁₂ cuboctahedron]", "K": "6 F at 2.50 Å [KF₆ octahedron]", "Bi": "6 F at 2.25 Å [BiF₆ octahedron]", "F": "1 Bi at 2.25 Å, 1 K at 2.50 Å and 4 Rb at 3.36 Å"}, "lowest_mixture_of_other_formulas": [{"formula": "Rb2BiF5", "space_group": "Pnma", "share_of_atoms": 0.8, "formation_energy_eV_per_atom": -2.826, "structure_is_from": "Alexandria"}, {"formula": "KF", "space_group": "Fm-3m", "share_of_atoms": 0.2, "formation_energy_eV_per_atom": -2.929, "structure_is_from": "the Materials Project"}], "energy_above_that_mixture_meV_per_atom": 50}, "measured": ["Measured at an unlisted temperature: a = 9.369 Å (Comptes Rendus Hebdomadaires des Seances de l'Academie des Sciences, Serie C, Sciences Chimiques 274, 864, 1972; COD 1525837). The relaxed volume is 3.8% larger. In the measured cell, the relaxed fractional coordinates put every atom within 0.02 Å of its measured place.", "Measured: volume 20.56 Å³/atom (diffraction)."], "notes_on_the_results": {"notes": ["Another structure of this formula, one from Alexandria in space group P2_1/c, lies 43 meV per atom below the crystal. That structure has a formation energy of −2.840 eV per atom and 20.7 Å³ per atom, and is listed with 20 atoms in its primitive cell. On its own mesh of k-points, that structure's gap is 5.6 eV in r²SCAN.", "The relaxed crystal is itself among the listed phases, one from the Materials Project, and the Materials Project or the COD lists a sample in its space group.", "No moments survive from a start with parallel spins.", "The band gap is indirect, from L to a point near k = (0.39, 0.06, 0.06). The least direct gap lies at L. Here k is in the reciprocal axes of the conventional cell."]}, "run_times": {"relaxation_and_ground_state": ["r²SCAN single point, 3 runs (10 atoms): from 5 s (3×3×3 k-mesh) to 9 s (4×4×4 k-mesh, spin-polarised) on 4 vCPUs (Intel Xeon), summing to 21 s.", "r²SCAN relaxation (10 atoms, 4×4×4 k-mesh, 3 steps): 7 s on 4 vCPUs (Intel Xeon).", "r²SCAN single point with band energies, 2 runs (10 atoms, 4×4×4 k-mesh): 7 s (bands at 9 k-points) and 8 s (bands at 21 k-points) on 4 vCPUs (Intel Xeon).", "r²SCAN+SOC single point with band energies (10 atoms, 3×3×3 k-mesh, bands at 9 k-points): 11 s on 4 vCPUs (Intel Xeon).", "r²SCAN+SOC single point with band energies (10 atoms, 3×3×3 k-mesh, with a search for the band edges over many further k-points): 3 s on 16 vCPUs (Intel Xeon).", "Together these used 4.4 vCPU-minutes."]}}